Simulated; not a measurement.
{"formula": "In2O3", "space_group": "Ia-3", "property": "a first look at the mean thermal expansion and, from orthorhombic up, each axis's", "method": {"name": "quasi-harmonic phonons in a learned potential, starting from the crystal as relaxed in r²SCAN", "program": "the learned potential PET-MAD", "settings": {"potential": "PET-MAD"}, "run_in": "PET-MAD", "by_quantity": ["bulk modulus: PET-MAD, Reuss's bound at 300 K, on a structure that the potential relaxed and DFT didn't", "Grüneisen parameter, linear thermal expansion: PET-MAD, quasi-harmonic to first order, on a structure that the potential relaxed and DFT didn't, at 300 K", "heat capacity: PET-MAD, quasi-harmonic to first order, at constant pressure, on a structure that the potential relaxed and DFT didn't, at 300 K", "mean linear thermal expansion: PET-MAD, quasi-harmonic to first order, on a structure that the potential relaxed and DFT didn't"], "in_general": "The potential, not DFT, relaxes the crystal, whose phonons are calculated with it pulled and pushed. Grüneisen's relation gives the expansion, at the volume of 0 K. A potential's phonons can change erratically with strain. Which axis expands most is often wrong. The potential gives the forces and stresses. Our own scripts relax the crystal and take its compliance and force constants by finite differences, phonopy interpolates those, and the scripts sum over the modes.", "caveats": ["This first-order formula was chosen here over the full quasi-harmonic one because it matched measured expansions better, and this crystal may have been among those compared."]}, "values": {"mean_linear_thermal_expansion_at_300_K_by_a_learned_potential_in_10⁻⁶/K": 6.9, "mean_linear_thermal_expansion_from_300_to_1000_K_by_a_learned_potential_in_10⁻⁶/K": 8.2, "mean_Grüneisen_parameter_at_300_K_by_a_learned_potential": 1.3, "thermal_pressure_coefficient_at_300_K_by_a_learned_potential_in_MPa/K": 3.27, "Reuss_bulk_modulus_at_300_K_by_a_learned_potential_in_GPa": "156.8 (and 163.5 at 0 K without vibrations)", "heat_capacity_at_constant_pressure_at_300_K_by_a_learned_potential_in_J/(K·mol_of_atoms)": 20.1, "thermal_expansion_along_a_at_300_K_by_a_learned_potential_in_10⁻⁶/K": 6.9, "thermal_expansion_along_b_at_300_K_by_a_learned_potential_in_10⁻⁶/K": 6.9, "thermal_expansion_along_c_at_300_K_by_a_learned_potential_in_10⁻⁶/K": 6.9}, "structure": {"cell": {"a": 10.158}, "sites": [["In", "8a", 0, 0, 0], ["In", "24d", 0.2839, 0, 0.25], ["O", "48e", 0.0954, 0.1401, 0.6321]], "relaxed_in": "r²SCAN", "starting_structure": "a measured one from the Crystallography Open Database"}, "notes_on_the_results": {"notes": ["Thermal expansion, quasi-harmonic to first order, in the learned potential PET-MAD, which learned r²SCAN. The potential itself relaxed the crystal, to 13.09 Å³ per atom, and every value here is for that structure, which DFT didn't relax. The phonons are on a dense mesh, with the crystal pulled and pushed a little. It leaves out electrons, spins, defects, melting and other changes of phase, and any anharmonicity beyond the modes' shift with strain.", "At 300 K the mean linear coefficient is 6.9 × 10⁻⁶/K. The mean coefficient is 2.2 at 100 K, 5.3 at 200 K, 7.6 at 400 K, 8.1 at 500 K, 8.5 at 700 K, 8.7 at 1000 K and 8.8 at 1300 K, and averages 8.2 from 300 to 1000 K. The modes and the stiffness are kept as at 0 K, so a real crystal's coefficient usually rises further when hot.", "At 300 K the coefficient is the mean Grüneisen parameter, 1.30, times the heat capacity, 2.51 J/(K cm³), over three times the bulk modulus, 158.9 GPa by Reuss's bound, all at the volume that zero-point motion gives at 0 K. The first two multiply to the thermal pressure coefficient, by which the pressure rises at fixed volume: 3.27 MPa/K.", "The lowest third of the modes, at 137 cm⁻¹ on average and with 92% of their kinetic energy on In, have a Grüneisen parameter of 0.88, and add 1.9 × 10⁻⁶/K to the mean coefficient. For the middle third (76% on O, and so perhaps on both sides of a gap in the spectrum) those are 1.63 and 2.9, and for the highest (515 cm⁻¹, 96% on O) 1.54 and 2.1.", "Zero-point motion changes the static crystal's volume by +0.69%, and warming to 300 K by a further +0.32%. That takes the bulk modulus from the static crystal's 163.5 GPa to 156.8. The heat capacity at 300 K is 19.9 J/(K·mol of atoms) at constant volume, and 20.1 at constant pressure."]}, "run_times": {"this_calculation": ["The learned potential PET-MAD, relaxation (40 atoms): 14 s on 4 vCPUs (AMD EPYC).", "The learned potential PET-MAD, relaxation, and quasi-harmonic phonons in supercells (40-atom unit cell): 2.3 min on 16 vCPUs (AMD EPYC).", "Together these used 37 vCPU-minutes."]}}